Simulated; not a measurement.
{"material": "amorphous Ge₄₈Sb₅Se₂₉Te₁₈", "family": "selector and phase-change alloys", "design": {"base": "Ge", "second": "Te", "second_percent": 18, "third": "Sb", "third_percent": 5, "fourth": "Se", "fourth_percent": 29}, "nominal_atomic_percent": {"Ge": 48.0, "Sb": 5.0, "Se": 29.0, "Te": 18.0}, "method": "One cell of this glass, which learned potentials quenched from the melt and DFT then relaxed. One cell's values scatter about the glass's. The melts were cooled under a load, which was chosen to bring six trial glasses near their measured densities. So fast a quench leaves more disorder than a real glass has, and the composition may really crystallise or unmix. VASP then calculated the cells in r²SCAN+rVV10 at one k-point, without spin. A cell counts as relaxed if no force is over 0.15 eV/Å. A learned potential proposes how the ions follow a strain or a field, and directions in which it slides are pinned. That can leave one cell's modulus a fifth too high. The moduli are Voigt's averages, an upper bound. Neighbours are counted within 0.4 Å of the sum of their covalent radii but not across four-membered rings, and their means are over the atoms. The mean bond length averages each kind of bond's median. The formation energy is from the elements' crystals and molecules, whose runs had their own cutoff and k-meshes, with no correction. The electrons' responses are plain r²SCAN's. The spectrum is of independent electrons on a finer mesh, with the empty bands raised by HSE06's shift. Tauc's line is fitted where α is 100,000 to 400,000 per cm. The index is at 1550 nm, from that spectrum alone. The index leaves out the defects' absorption, below the Tauc gap or under 0.25 eV in r²SCAN. A nearly gapless cell's index can be a fifth from the others'.", "check_against_measurements": {"summary": "Against measurements on chalcogenide films and glasses, this method's mean error, and its root-mean-square error in a change, were: density 3% low and 4% (32 cases, and 1 with no value); Young's modulus 14% low and 20% (32 cases); index 7% high and 11% (18 cases); dielectric constant κ 4% high and 24% (8 cases, and 2 with no value); Tauc gap 22% low and 29% (27 cases). Over amorphous materials of all sorts, they were 1% high and 2% for 50 bond lengths, and 1% high and 13% for 53 coordination numbers. Between like materials the Tauc gap did no better than predicting no change. There were too few cases to judge dielectric constant κ. No formation energy or thermal conductivity was compared.", "properties": {"density": {"bar": "met", "least_change_taken_as_resolved": "10%"}, "Young's modulus": {"bar": "missed, with an error in a change of 20%, against a bar of 13% and 44% for predicting no change", "least_change_taken_as_resolved": "22%"}, "refractive index": {"bar": "missed, with an error in a change of 11%, against a bar of 3.5% and 22% for predicting no change", "least_change_taken_as_resolved": "13%"}, "mean bond length": {"bar": "missed, with an error in a change of 2.7% among films, against a bar of 2% and 22% for predicting no change", "least_change_taken_as_resolved": "4%"}, "mean coordination number": {"bar": "missed, with an error in a change of 13% (15% among films), against a bar of 10% and 69% for predicting no change", "least_change_taken_as_resolved": "17%"}}, "failed": {"Tauc gap, between like materials": "an error in a change of 29%, against a bar of 9% and 24% for predicting no change"}}, "atoms_in_the_cell": {"Ge": 48, "Sb": 4, "Se": 29, "Te": 18}, "density_g_per_cm3": 4.941, "youngs_modulus_gpa": 27.01, "mean_coordination": 3.01, "mean_bond_length_angstrom": 2.564, "formation_energy_ev_per_atom": -0.025, "static_dielectric_constant": 23.083, "refractive_index": 4.018, "tauc_gap_ev": 0.59, "bulk_modulus_gpa": 21.25, "shear_modulus_gpa": 10.484, "electronic_dielectric_constant": 13.114, "hse06_gap_between_levels_at_gamma_ev": 0.728, "failures": [], "structure_from_the_learned_potential": {"cubic_cell_side_angstrom": 14.256, "positions_angstrom": {"Ge": [[7.994, 13.006, 9.359], [6.821, 10.713, 9.633], [6.78, 1.236, 4.199], [1.809, 3.287, 13.501], [2.941, 11.54, 12.133], [8.44, 6.207, 0.909], [2.415, 10.0, 3.276], [4.78, 9.343, 8.908], [11.392, 10.044, 1.174], [12.203, 10.399, 8.124], [13.301, 0.359, 9.667], [3.488, 11.14, 7.591], [9.584, 3.686, 6.188], [4.497, 6.497, 13.685], [12.396, 12.263, 1.792], [6.345, 6.939, 10.041], [1.944, 9.279, 12.419], [4.852, 12.715, 5.088], [9.016, 12.687, 12.981], [2.041, 5.541, 2.893], [5.161, 7.097, 2.62], [11.301, 11.662, 5.114], [13.133, 1.594, 1.194], [8.958, 13.125, 6.928], [13.859, 0.879, 12.111], [0.445, 10.685, 9.26], [14.211, 5.012, 4.037], [2.762, 8.736, 0.489], [8.193, 8.419, 2.142], [9.469, 10.416, 13.828], [3.764, 3.746, 2.66], [4.337, 1.829, 4.133], [10.848, 6.444, 12.276], [0.447, 10.629, 4.96], [10.288, 7.029, 6.708], [6.549, 13.128, 12.739], [10.192, 8.897, 11.976], [13.703, 8.74, 12.516], [12.937, 2.973, 3.41], [11.498, 3.57, 7.771], [2.527, 13.297, 13.978], [3.052, 8.266, 10.461], [10.115, 4.304, 10.976], [13.206, 8.385, 0.714], [7.025, 4.207, 1.65], [9.936, 9.248, 7.84], [2.286, 0.657, 6.625], [13.752, 3.136, 6.911]], "Sb": [[6.92, 4.072, 12.029], [10.637, 6.606, 3.985], [10.607, 0.224, 14.158], [13.044, 12.965, 13.507]], "Se": [[3.659, 2.667, 6.216], [6.724, 8.399, 3.948], [10.16, 9.404, 3.151], [12.112, 10.125, 11.266], [10.459, 13.564, 2.34], [5.635, 7.464, 7.728], [11.483, 12.678, 7.43], [6.971, 13.098, 4.117], [1.08, 11.856, 6.989], [9.905, 12.743, 10.784], [10.786, 6.12, 0.451], [7.854, 4.8, 9.697], [2.479, 12.256, 9.904], [9.053, 3.092, 12.951], [13.128, 7.033, 3.437], [8.664, 8.884, 9.982], [10.614, 3.794, 3.979], [7.25, 6.597, 13.075], [5.858, 4.854, 3.705], [0.546, 5.166, 6.323], [8.317, 5.685, 6.446], [12.635, 9.517, 5.745], [4.444, 10.431, 5.346], [13.72, 1.519, 5.181], [7.392, 10.035, 0.648], [0.699, 10.039, 1.325], [4.616, 13.393, 7.388], [13.546, 12.591, 3.971], [13.218, 6.515, 11.759]], "Te": [[6.327, 0.359, 10.613], [2.263, 0.951, 12.062], [1.531, 6.282, 0.46], [2.981, 13.874, 3.707], [0.914, 2.198, 8.868], [5.585, 10.736, 12.095], [11.732, 5.991, 8.646], [8.071, 1.865, 2.049], [7.637, 2.01, 6.561], [3.063, 7.477, 4.335], [4.698, 3.799, 0.135], [5.048, 13.844, 0.456], [1.355, 8.232, 8.497], [13.163, 3.194, 13.214], [3.805, 5.772, 11.006], [1.531, 2.054, 1.622], [8.179, 10.542, 6.499], [10.938, 1.762, 9.502]]}}, "structure_relaxed_by_dft": {"cubic_cell_side_angstrom": 14.223, "positions_angstrom": {"Ge": [[7.91, 12.967, 9.331], [6.691, 10.701, 9.701], [6.711, 1.164, 4.154], [1.718, 3.286, 13.437], [2.96, 11.538, 12.034], [8.763, 6.193, 1.04], [2.462, 9.894, 3.346], [4.682, 9.312, 8.976], [11.436, 9.995, 1.086], [12.161, 10.224, 8.172], [13.318, 0.215, 9.56], [3.424, 11.212, 7.797], [9.502, 3.605, 6.164], [4.316, 6.313, 13.691], [12.436, 12.169, 1.836], [6.306, 6.983, 10.126], [1.891, 9.315, 12.314], [4.757, 12.598, 5.066], [8.984, 12.754, 13.014], [2.079, 5.423, 2.802], [5.212, 7.109, 2.516], [11.228, 11.673, 5.15], [13.021, 1.619, 1.036], [9.053, 13.108, 6.958], [13.78, 0.959, 11.994], [0.273, 10.492, 9.256], [14.168, 4.891, 3.905], [2.787, 8.837, 0.441], [8.253, 8.432, 2.132], [9.428, 10.479, 13.823], [3.859, 3.678, 2.561], [4.278, 1.743, 4.048], [10.938, 6.555, 12.147], [0.465, 10.449, 5.025], [10.244, 6.975, 6.687], [6.496, 13.205, 12.782], [10.11, 8.94, 11.967], [13.614, 8.884, 12.519], [12.773, 2.904, 3.326], [11.431, 3.462, 7.733], [2.41, 13.28, 13.838], [2.922, 8.15, 10.408], [10.157, 4.369, 10.93], [13.227, 8.292, 0.714], [7.13, 4.162, 1.335], [9.882, 9.166, 7.884], [2.177, 0.646, 6.524], [13.656, 3.055, 6.806]], "Sb": [[7.041, 4.3, 12.253], [10.618, 6.626, 3.955], [10.633, 0.27, 14.202], [13.183, 13.038, 13.593]], "Se": [[3.568, 2.63, 6.119], [6.768, 8.322, 3.962], [10.246, 9.403, 3.142], [12.008, 10.309, 11.301], [10.523, 13.517, 2.413], [5.609, 7.495, 7.769], [11.503, 12.535, 7.6], [6.9, 12.978, 4.136], [1.071, 11.742, 7.043], [9.81, 12.755, 10.773], [11.126, 6.337, 0.348], [7.825, 4.912, 9.797], [2.526, 12.458, 9.897], [9.176, 3.137, 12.945], [13.126, 6.994, 3.48], [8.522, 8.873, 9.978], [10.487, 3.795, 3.927], [7.486, 6.761, 13.2], [5.895, 4.799, 3.476], [0.547, 5.039, 6.198], [8.276, 5.624, 6.46], [12.514, 9.487, 5.734], [4.358, 10.339, 5.526], [13.521, 1.412, 5.088], [7.424, 10.214, 0.829], [0.827, 10.081, 1.361], [4.534, 13.403, 7.332], [13.606, 12.433, 4.0], [13.295, 6.7, 11.566]], "Te": [[6.263, 0.361, 10.574], [2.255, 1.015, 11.949], [1.595, 6.318, 0.382], [2.905, 13.756, 3.608], [0.901, 2.159, 8.758], [5.597, 10.754, 12.156], [11.678, 5.912, 8.62], [8.054, 1.77, 2.052], [7.444, 2.021, 6.533], [3.096, 7.331, 4.312], [4.47, 3.556, 0.006], [4.918, 13.747, 0.53], [1.249, 8.076, 8.429], [12.95, 3.234, 13.078], [3.7, 5.701, 10.991], [1.41, 2.008, 1.564], [8.346, 10.556, 6.364], [10.948, 1.609, 9.442]]}}, "run_times": ["melt and quench on a learned NEP in LAMMPS, and an anneal on PET-MAD-S 1.6, 6 runs (99 to 101 atoms): 1,180 to 1,227 s each on 4 vCPUs (AMD EPYC).", "r²SCAN+rVV10 relaxation in VASP, 6 runs (99 to 101 atoms): 572 to 1,329 s each on 16 vCPUs (AMD EPYC, Intel Xeon).", "r²SCAN response to a field in VASP, 4 runs (99 to 101 atoms): 2,928 to 4,942 s each on 16 vCPUs (AMD EPYC).", "r²SCAN+rVV10 force constants in VASP, 4 runs (99 to 101 atoms): 459 to 699 s each on 16 vCPUs (AMD EPYC).", "r²SCAN+rVV10 elastic constants in VASP, 6 runs (99 to 101 atoms): 823 to 1,734 s each on 16 vCPUs (AMD EPYC, Intel Xeon).", "HSE06 levels in VASP, 4 runs (99 to 101 atoms): 119 to 214 s each on 16 vCPUs (AMD EPYC, Intel Xeon).", "r²SCAN optical spectrum in VASP, 4 runs (99 to 101 atoms): 360 to 1,070 s each on 16 vCPUs (AMD EPYC, Intel Xeon)."]}